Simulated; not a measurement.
{"formula": "Cu2BeSiS4", "space_group": "I-42m", "property": "point defect", "of": {"defect": "Si vacancy"}, "method": {"name": "HSE06 supercell at one k-point, with the atoms held where r²SCAN left them after a search in PBEsol, and corrected for its size", "program": "VASP 6.6.1, with our DFT code for the band gap and the permittivities, and pydefect 0.10.1 for the correction"}, "notes": ["Charges from +2 to −4 were calculated, in a supercell of 48 atoms whose images lie 9.5 Å apart. There, at one mean-value k-point, away from Γ, VASP relaxed 45 defect structures with PBEsol, and then, with r²SCAN, the best at each charge that the defect held. A relaxation stops, often at its first step in the second functional, once it is predicted to gain under 4 meV more in the first or 8 meV in the second, and that gain is counted. One that runs out of steps may have up to 50 meV left. The size correction (after Kumagai and Oba) uses a static permittivity of 8.3 to 8.8 by axis.", "At a charge of −2 or above, the vacancy's holes can bond the anions around it in many ways. So further starting structures brought those anions together, or moved one towards the empty site. The most promising new structures, if any, were also relaxed in r²SCAN, and count where it finds them clearly lower. A still lower one isn't ruled out.", "Each charge's spin was chosen at a k-point that splits degenerate levels, and in PBEsol unless another came close there, so a higher one may be the true one. Only the nearest neighbours are listed, so longer bonds may be left out.", "The remaining notes are on the crystal's structure and ground state.", "r²SCAN puts Cu's and Ag's filled d levels too high, so such a compound's gap is typically 0.6 to 1.1 eV too narrow, and can close."], "caution": "Some of these results are doubtful; see the notes after them.", "structure": {"cell": {"a": 5.005, "c": 10.596}, "sites": [["Cu", "4d", 0, 0.5, 0.25], ["Be", "2a", 0, 0, 0], ["Si", "2b", 0, 0, 0.5], ["S", "8i", 0.2493, 0.2493, 0.1158]], "relaxed_in": "r²SCAN", "starting_structure": "a calculated one, made by putting other elements into a structure from the Materials Project or the Crystallography Open Database and relaxing it with the learned potential PET-OMat"}, "values": {"host_band_gap_eV": 2.71, "stable_charges": null, "transition_levels": [{"charges": "+1/0", "above_valence_band_eV": null, "below_conduction_band_eV": null}, {"charges": "0/-1", "above_valence_band_eV": null, "below_conduction_band_eV": null}, {"charges": "-1/-2", "above_valence_band_eV": 1.17, "below_conduction_band_eV": 1.54}, {"charges": "-2/-3", "above_valence_band_eV": 1.6, "below_conduction_band_eV": 1.11}, {"charges": "-3/-4", "above_valence_band_eV": 2.11, "below_conduction_band_eV": 0.6}]}, "ground_state": {"method": "r²SCAN", "program": "our DFT code", "energy_above_hull_meV_per_atom": 35, "magnetic_order": "none"}, "notes_on_the_results": {"notes": ["VASP then ran HSE06 on six of the defect's structures and on the perfect cell, with the atoms held. Those are the states that were stable in r²SCAN or might become so. The valence-band top is the perfect cell's highest level, moved by r²SCAN's step from its k-point to the true top, and the gap of 2.7 eV is HSE06's by our DFT code.", "A hybrid can put a charge's structures and spins in another order than r²SCAN does, and tends to favour bonds between anions. So any other one that r²SCAN had relaxed was to be repeated too, if by r²SCAN's differences of energy it would come within 0.2 eV of being stable in HSE06, within 0.5 eV at a charge that HSE06 hadn't yet run, or within 0.8 eV where it has more such bonds than r²SCAN's choice. That added six runs, at a charge of +2, +1, 0, −1 and −2. For the charge of +1, a state with two more such bonds lies 0.56 eV below the first one that HSE06 ran, and takes its place. r²SCAN had put it 0.23 eV above its own choice.", "The level (−1/−2) lies 1.17 eV above the valence-band top and 1.54 eV below the conduction-band bottom. (−2/−3) lies 1.60 eV above the valence-band top and 1.11 eV below the conduction-band bottom. (−3/−4) lies 2.11 eV above the valence-band top and 0.60 eV below the conduction-band bottom.", "At a charge of −4, its 4 nearest S (at first 2.16 Å away) move about 0.1 Å outwards. At a charge of −3, with one unpaired electron and 69% of the atoms' spin on four S and four Cu, its 4 nearest S (at first 2.16 Å away) move about 0.05 Å outwards. At a charge of −2, with two unpaired electrons, its 4 nearest S (at first 2.16 Å away) move about 0.05 Å outwards. At a charge of −1, with one unpaired electron, its 4 nearest S (at first 2.16 Å away) move by up to 0.1 Å outwards and 0.1 Å inwards. At a charge of 0, with four unpaired electrons, its 4 nearest S (at first 2.16 Å away) move about 0.05 Å inwards. At a charge of +1, with one unpaired electron and 63% of the atoms' spin on two S, one S atom nearby moves 2.1 Å, into the empty site, and then has 2 S at 2.10 Å.", "The study in r²SCAN has these doubts, which the hybrid hasn't tested. With the Fermi level at the conduction-band bottom, Be on Si's site and a distant vacancy of Be together may cost less, so there this vacancy may turn into such a pair.", "HSE06 often makes so wide a gap too narrow, by a few tenths of an eV or, in the widest, by over 2 eV, so levels may lie further from one edge or both than is given, and one just inside the true gap may be missed.", "Separate calculations, on this crystal or similar ones, suggest that, at a charge of 0, −1, −2, −3 or −4, the vacancy may have a lower structure than this search found, in which an atom of another element has left its own site for the empty one. So the values that this is estimated to change most aren't given, and others may be off by some tenths of an eV. The other values and notes are for the structures that were found, which may persist behind a barrier that wasn't calculated.", "The remaining notes are on the crystal's structure and ground state.", "The crystal lies 35 meV per atom above another structure of this formula, one from our own calculations in space group I-4."], "on_the_method": {"known_error": "This sort of defect wasn't checked systematically, but donors' levels deeper than 0.1 eV were 0.3 eV from measured ones on average, and anion vacancies' 0.5 eV."}}, "run_times": {"this_property": ["Our DFT code, r²SCAN single point (8 atoms, 75 k-points): 7 s on 4 vCPUs (AMD EPYC).", "Our DFT code, HSE06 single point with band energies (8 atoms, 75 k-points, bands at 4 k-points): 46 s on 16 vCPUs (AMD EPYC).", "Our DFT code, r²SCAN single point with band energies (8 atoms, 147 k-points, bands at 4 k-points): 11 s on 4 vCPUs (AMD EPYC).", "Our DFT code, r²SCAN DFPT Γ-point phonons, permittivity and Born charges with their ground state (8 atoms, 128 k-points, further k-points of its own for the field's response): 20 s on 16 vCPUs (AMD EPYC).", "pydefect, finite-size charge corrections, 56 runs: 2 to 5 s each on 4 vCPUs, summing to 2.5 min.", "Its runs, timed or not, include those on the perfect crystal, and the semilocal search for the defect's structures."]}}